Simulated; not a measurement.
{"formula": "Ca2Si5N8", "space_group": "Cc", "property": "orbital make-up of the electronic states", "method": {"name": "r²SCAN, with Löwdin's projections of the states", "program": "our DFT code", "known_error": "In our tests on 61 crystals, our DFT code and VASP agreed within 0.05 eV on a centre and 1 point on a share nine times in ten, but another choice of orbitals often changes a share by 10 to 60% of itself, and typically moves a centre by 0.1 eV, or by 0.3 for an early metal's d and 0.7 for a metal's p."}, "notes": ["Our DFT code projects the states on free atoms' orbitals, made orthogonal by Löwdin's method, and our own script averages over energy, so counts and shares are approximate.", "A shell's centre is the mean energy of the middle 80% of its filled states, over all its element's atoms, and its marks are the means around their 10% and 90% points. Its count includes its share of the bonds, so a formally empty shell has one too.", "What a shell has below the lowest energy that is counted, as in the 2s bands of N, O and F, is left out, so its count can be short.", "Energies are from the valence-band top, and states are counted down to −12 eV. A shell may have gaps between its marks, so its centre is a mean and needn't be a level. Weight in a distant band can pull a mark far out, and the centre too.", "The shares of the highest filled and the lowest empty state are means over any states that are degenerate with them. Those within 0.3 eV can differ, since a flatter band nearby can outweigh that state.", "The empty d shell of Ca is projected on for the shares, and not for the counts.", "The d shell of Ca is wide enough to take in part of the neighbours' states, so its weight in the filled states can be too high.", "The remaining notes are on the crystal's structure and ground state.", "The gap in r²SCAN is typically 20 to 30% too narrow, by our tests."], "caution": "Some of these results are doubtful; see the notes after them.", "structure": {"cell": {"a": 14.339, "b": 5.6, "c": 9.678, "beta": 112}, "sites": [["Ca", "4a", 0, 0.2361, 0], ["Ca", "4a", 0.1093, 0.2465, 0.6957], ["Si", "4a", 0.0571, 0.1942, 0.3511], ["Si", "4a", 0.2538, 0.0034, 0.0609], ["Si", "4a", 0.2551, 0.2904, 0.3158], ["Si", "4a", 0.3549, 0.4976, 0.124], ["Si", "4a", 0.3618, 0.208, 0.866], ["N", "4a", 0.1283, 0.01, 0.4946], ["N", "4a", 0.1306, 0.3437, 0.271], ["N", "4a", 0.2948, 0.2581, 0.1675], ["N", "4a", 0.2949, 0.0169, 0.4137], ["N", "4a", 0.3028, 0.2475, 0.6736], ["N", "4a", 0.3331, 0.486, 0.9328], ["N", "4a", 0.4803, 0.4969, 0.7156], ["N", "4a", 0.4861, 0.1395, 0.9276]], "relaxed_in": "r²SCAN", "starting_structure": "a calculated one from the Materials Project"}, "values": {"filled_shells": {"Si 3p": {"electrons_per_atom": 1.1, "centre_eV": -4.93, "lower_mark_eV": -7.6, "upper_mark_eV": -2.4}, "N 2p": {"electrons_per_atom": 4.6, "centre_eV": -3.24, "lower_mark_eV": -7.2, "upper_mark_eV": -0.7}}, "shares_within_0.3_eV_of_the_valence_band_top_percent": {"N 2p": 90, "Ca 3d": 5, "Si 3p": 2, "the rest": 3}, "shares_within_0.3_eV_of_the_conduction_band_bottom_percent": {"Ca 3d": 36, "Si 3p": 13, "N 2p": 4, "the rest": 48}, "shares_of_the_highest_filled_state_percent": {"N 2p": 91, "Ca 3d": 4, "Si 3p": 2, "the rest": 3}, "shares_of_the_lowest_empty_state_percent": {"Ca 3d": 31, "Si 3p": 11, "N 2p": 2, "the rest": 56}}, "ground_state": {"method": "r²SCAN", "program": "our DFT code", "energy_above_hull_meV_per_atom": 0, "magnetic_order": "none"}, "notes_on_the_results": {"notes": ["The rest of the states lies in shells that aren't named, such as most elements' outer s, or in no orbital, as between the atoms. At the conduction-band bottom it is so large that the named shells are a poor description. Most metals' empty p shells aren't projected on, so their neighbours' counts and shares take in part of that weight."]}, "run_times": {"this_property": ["Our DFT code, r²SCAN single point with density of states, 2 runs (30 atoms, 75 k-points, 847-point k-mesh for the density of states): 87 s to 1.7 min each on 16 vCPUs (AMD EPYC).", "Of these, the runs added for the analysis of the shells used 23 vCPU-minutes.", "Of these, the runs added for the analysis of the band edges used 27 vCPU-minutes."]}}